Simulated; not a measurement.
{"title": "A matched pair for the selective deposition of HfO₂: HfCl₄, with no inhibitor, on Rh(111) and on SiO₂", "precursor": "HfCl₄ [hafnium tetrachloride]", "series": ["Selective deposition: HfCl₄ [hafnium tetrachloride], with no inhibitor, on two surfaces. The first is each member in turn, and the second is amorphous SiO₂ with 4.1 OH per nm²", "Selective deposition: each precursor, with no inhibitor, on two surfaces. The first is bare Rh(111), and the second is amorphous SiO₂ with 4.1 OH per nm²"], "method": "Plane-wave PAW DFT, on periodic slabs. Learned potentials quenched any glass and proposed the poses and paths, and r²SCAN+rVV10 refined the lowest, so it gives the structures, bond lengths and charges. The other functionals' energies are single points on those structures, with hybrids only where the slab has a gap. A lower pose or path may exist, and only a few sorts of first reaction were searched.", "known_errors": "Such calculations failed our test of whether they predict a measured selectivity. A kinetic rule, which we fixed beforehand, turned their energies into a call of growth on one surface, on the other, or with no selectivity. It was right for 22 of 50 published cases (44%), where always saying “no selectivity” is right for 25. Of the 25 selective cases it got 6 and had 3 backwards, and it called 9 of the other 25 selective. Where all the functionals agreed it was right for 19 of 38. On 24 further cases it got 11, as does that same guess. This tests the slabs, the energies and that rule together, and says nothing of any one energy's accuracy. The simpler comparisons of rates that are given here weren't tested themselves, and neither they nor the methods' agreement should be read as a forecast of whether or where a film grows. Each surface is one small, ideal patch, which is taken to stay as it is. A rate is that of the most reactive site that was found, however scarce, so a face with few such sites can seem as reactive as one with many. Steps, grain boundaries, dirt, later reactions, the precursor's decomposition in the gas and the growth of nuclei are left out, so a ratio of first steps' rates isn't a film's selectivity. This method's transition states missed our check against measurements: r²SCAN+rVV10 put 18 of 19, mostly of small molecules on silicon and metals, lower against the gas than experiments do, and was off by 0.38 eV on average (76% of their mean size, or 3.7 decades in a rate at 250 °C), and rev-vdW-DF2 by 0.30 eV (59%). A second check judged r²SCAN+rVV10's mean errors by pass marks that we fixed beforehand. Its measurements are mostly of small molecules, and its desorptions mostly of weakly bound ones, near 200 K. The 55 free-energy barriers to desorption from metals were 22% off, mostly too high, which passes, but is no better than guessing one value for all (rev-vdW-DF2 was 30% off, mostly too low, and misses). Without Au and Ag r²SCAN+rVV10's error is 32%, which would miss. The 31 on bare oxides and graphite were 18% off, which passes (rev-vdW-DF2 was 29% off, and misses). The 20 prefactors of desorption were 1.5 decades off, mostly too high, which only just passes, but is no better than guessing one value for all. The 16 free-energy barriers to a first reaction on metals were 26% off, mostly too low, which misses (rev-vdW-DF2 was 26% off, mostly too low, and misses). The 14 free-energy barriers to a layer's decomposition on metals were 51% off, mostly too high, which misses, and is no better than guessing one value for all (rev-vdW-DF2 was 50% off, and misses). The worst was four times too high, in a perfect layer that left its fragments no free site, and 3 more layers gave no value. The 10 chances that a precursor reacts at a collision were 4.2 decades off, too high in 8, which misses, and is no better than guessing one value for all (rev-vdW-DF2 was 4.0 decades off, too high in 8, and misses). About half of those references are our estimates from the dose that saturates a face, whereas the calculation is for its best site. The 12 chances that H₂ or CH₄ reacts at a collision with a metal were 1.6 decades off, too high in 12, which passes (rev-vdW-DF2 was 1.0 decades off, too high in 10, and passes). The 43 full layers' densities were 27% off, which misses. On metals the outcome was right for 42 of 43 molecules that react on heating, and 18 of 27 that leave whole, which misses. Another 5 of its slowest cases hadn't ended. No rate was checked for a precursor of Mo, Ru or Hf, on a native oxide, or for any precursor on a layer. The SiO₂ slab isn't in its lowest form. The values here count from the slab as it was prepared, unless they say otherwise.", "definitions": "Energies are electronic ones, in eV, with no zero-point term. A binding energy, a top and a reaction energy count from the surface and the molecule apart, and are negative where they lie lower. A reaction's top is its highest saddle, or what stands in for one, and its products may lie higher still. Its barrier is that top above the whole molecule's bound state, as it's given. No barrier was searched between that state and the gas or a path's start, so the desorption barrier is taken as the binding's size. A reaction's values are those of the site where its path was followed, and its product may lie lower at another. A table of the fastest reaction's rates takes each method's own fastest at each temperature. A star marks what is bound to the surface, and ·H a molecule or ligand that has taken up a hydrogen.", "rates": {"about": "Rates are by transition-state theory, from each named method's energies on r²SCAN+rVV10's structures, with a value for each temperature. The spread is the range of the methods' logarithms. rev-vdW-DF2 and optB88-vdW are close kin, so their agreement shows little. Gases are ideal, with their translation, rigid rotation, symmetry number and spin. Calculated vibrations are r²SCAN+rVV10's harmonic ones, of the whole molecule and of the surface's light atoms that it engages. A small imaginary one counts as real, and any under 50 cm⁻¹ is raised to that. Every site is taken to cover 0.2 nm², to match the calculated one, to ignore its neighbours and to trap each molecule that strikes it while it's empty. Desorption follows from that by detailed balance. “At once” marks a constant over kT/h, about 10¹³ s⁻¹, where this theory fails and no spread is given. A reaction's rate is how fast an unreacted site is converted for good, if that were its only reaction. A product can fall back until its by-product leaves, or until a further step uses it up, which is assumed to take a second. Only the time that a site spends unreacted is counted, so a rate can exceed that step's. The rate includes the wait for a molecule, so it can't exceed the collisions, and methods that all reach that limit may still differ on the barrier. Tunnelling, other conformers and a weakly bound molecule's free gliding are left out, so the spread isn't the whole error. These are single steps on an ideal face, and not rates of growth.", "celsius": [150, 250, 350], "pressures_Pa": {"precursor": 10}}, "surfaces": {"Rh(111)": {"is": "bare Rh(111)", "note": "In r²SCAN+rVV10 this slab is slightly lower with weak magnetic moments, which are probably an artefact of the functional.", "work_function_eV": {"r²SCAN+rVV10": 5.22}}, "SiO₂": {"is": "amorphous SiO₂ with 4.1 OH per nm²", "note": "This is one patch of 1.5 nm² of one glass, whose sites differ from each other and from other patches'. It has strained small rings, and hollows about 5 Å deep.", "slab's_band_edges_from_the_vacuum_eV": {"r²SCAN+rVV10": {"highest_filled": -8.15, "lowest_empty": -1.93}, "HSE06-D3(BJ)": {"highest_filled": -9.09, "lowest_empty": -1.75}}}}, "precursor_on_the_clean_surfaces": {"Rh(111)": {"cell": "0.99 nm², 64 atoms before the gas, 3×3 k-points and 510 eV", "whole_molecule": {"held_by": "4 bonds between its Hf and the face's Rh and 3 bonds between its Cl and the face's Rh", "shortest_distances_Å": {"its Hf to the face's Rh": 2.47, "its Cl to the face's Rh": 2.41}, "its_most_stretched_bond": "Hf–Cl, by 9%", "bader_charge_of_the_bound_molecule_e": -0.14, "binding_energy_eV": {"r²SCAN+rVV10": -2.68, "rev-vdW-DF2": -2.13, "optB88-vdW": -2.13, "spread": "0.55 eV (21%)"}, "vibrations": "calculated", "desorption": {"log10_prefactor_per_second_at_250_C": 17.1, "log10_rate_constant_per_second": {"r²SCAN+rVV10": [-13.5, -7.7, -3.7], "rev-vdW-DF2": [-7.0, -2.4, 0.7], "optB88-vdW": [-7.1, -2.4, 0.7], "spread": [6.5, 5.3, 4.4]}}}, "fastest_reaction_by_r²SCAN+rVV10_at_250_C": {"equation": "HfCl₄ → HfCl₃* + Cl*", "doubts": ["Some of these results are doubtful; see the notes after them."], "sort": "scission of its Hf–Cl bond", "lengths_at_its_top_Å": {"Hf–Cl, parting": 3.17}, "bader_charge_of_the_gas's_atoms_at_its_end_e": -0.08, "barrier_eV": {"r²SCAN+rVV10": 0.21, "rev-vdW-DF2": 0.19, "optB88-vdW": 0.23, "spread": "0.04 eV (19%)"}, "top_eV": {"r²SCAN+rVV10": -2.47, "rev-vdW-DF2": -1.93, "optB88-vdW": -1.9, "spread": "0.57 eV (23%)"}, "reaction_energy_eV": {"r²SCAN+rVV10": -2.58, "rev-vdW-DF2": -2.04, "optB88-vdW": -1.99, "spread": "0.59 eV (23%)"}, "vibrations": "calculated", "log10_prefactor_per_second_at_250_C": 12.7, "notes_on_the_results": {"doubts": ["By r²SCAN+rVV10 at 250 °C its product mostly falls back, so its rate rests on the assumed further step, and would be higher if that is quicker, as when its parts move apart on the metal or one of them desorbs."]}}, "log10_rate_of_the_fastest_reaction_per_site_per_second": {"r²SCAN+rVV10": [-0.7, -0.4, -0.3], "rev-vdW-DF2": [-0.5, -0.3, -0.2], "optB88-vdW": [-1.2, -0.9, -0.7], "spread": [0.7, 0.6, 0.5]}}, "SiO₂": {"cell": "1.45 nm², 101 atoms before the gas, 1×1 k-points and 540 eV", "whole_molecule": {"held_by": "2 bonds between its Hf and the face's O and 2 hydrogen bonds between its Cl and the face's H", "shortest_distances_Å": {"its Hf to the face's O": 2.32, "its Cl to the face's H": 2.36}, "its_most_stretched_bond": "Hf–Cl, by 6%", "bader_charge_of_the_bound_molecule_e": -0.04, "binding_energy_eV": {"r²SCAN+rVV10": -1.32, "rev-vdW-DF2": -1.03, "optB88-vdW": -1.28, "HSE06-D3(BJ)": -1.36, "ωB97M-V": -1.44, "spread": "0.41 eV (31%)"}, "vibrations": "calculated", "desorption": {"log10_prefactor_per_second_at_250_C": 17.4, "log10_rate_constant_per_second": {"r²SCAN+rVV10": [3.0, 5.7, 7.6], "rev-vdW-DF2": [6.4, 8.5, 9.9], "optB88-vdW": [3.5, 6.2, 8.0], "HSE06-D3(BJ)": [2.5, 5.4, 7.3], "ωB97M-V": [1.6, 4.6, 6.7], "spread": [4.8, 3.9, 3.2]}}}, "fastest_reaction_by_r²SCAN+rVV10_at_250_C": {"equation": "O–H* + HfCl₄ → O–HfCl₃* + HCl", "sort": "exchange of its Cl with the face's O–H", "lengths_at_its_top_Å": {"O–H, parting": 1.39, "H–Cl, forming": 1.43, "Hf–O, forming": 2.1}, "barrier_eV": {"r²SCAN+rVV10": 0.59, "rev-vdW-DF2": 0.57, "optB88-vdW": 0.59, "HSE06-D3(BJ)": 0.63, "ωB97M-V": 0.72, "spread": "0.15 eV (25%)"}, "top_eV": {"r²SCAN+rVV10": -0.73, "rev-vdW-DF2": -0.47, "optB88-vdW": -0.69, "HSE06-D3(BJ)": -0.73, "ωB97M-V": -0.72, "spread": "0.26 eV (36%)"}, "reaction_energy_with_the_by_product_in_the_gas_eV": {"r²SCAN+rVV10": -0.56, "rev-vdW-DF2": -0.43, "optB88-vdW": -0.59, "HSE06-D3(BJ)": -0.66, "ωB97M-V": -0.67, "spread": "0.24 eV (43%)"}, "desorption_barrier_of_the_by_product_eV": {"r²SCAN+rVV10": 0.5, "rev-vdW-DF2": 0.4, "optB88-vdW": 0.49, "HSE06-D3(BJ)": 0.43, "ωB97M-V": 0.49, "spread": "0.10 eV (20%)"}, "vibrations": "calculated", "log10_prefactor_per_second_at_250_C": 12.5}, "log10_rate_of_the_fastest_reaction_per_site_per_second": {"r²SCAN+rVV10": [4.2, 4.1, 4.0], "rev-vdW-DF2": [4.1, 3.7, 3.1], "optB88-vdW": [4.2, 4.1, 4.0], "HSE06-D3(BJ)": [4.2, 4.1, 4.0], "ωB97M-V": [4.1, 4.1, 4.0], "spread": [0.1, 0.4, 0.9]}}}, "comparison": {"about": "These are calculated steps on ideal slabs, and no forecast of whether or where a film grows, even where the methods agree. A rule that we built on such steps called 22 of 50 published cases of selective deposition rightly (44%), where always saying “no selectivity” gets 25. What follows comes from the same states as the rates above. The precursor's uptake is how often an empty site gains it for at least a second. Where the bound molecule stays that long, every collision is assumed to count, less any that a calculated saddle before that state turns back. Otherwise it's the collisions times the chance of its likeliest reaction that leaves its central atom there. It has a range where a product can fall back or carry that atom off, or where the whole molecule, if it ignored its neighbours, would fill most sites but leaves within a second, as the further step that uses that state up takes a second or no time. Where r²SCAN+rVV10 has a by-product leave within that second, its calculated exit is the further step, and gives no range.", "log10_of_the_precursor's_uptake_on_Rh(111)_over_that_on_SiO₂": {"r²SCAN+rVV10": [0.0, 0.0, 0.0], "rev-vdW-DF2": [0.1, 0.4, 0.0], "optB88-vdW": [0.0, 0.0, "-1.3 to 0.1"], "spread": [0.1, 0.4, 1.3]}, "at_250_C": "By r²SCAN+rVV10, on Rh(111) the precursor binds by 2.7 eV and stays, and is assumed to be taken up at every collision, which is an upper limit, as any barrier on its way in is left out. On SiO₂ the precursor is taken up by reacting (O–H* + HfCl₄ → O–HfCl₃* + HCl), at about 10^4 s⁻¹. Its calculated uptake is within tenfold on the two by all 3 methods. It's over 1 s⁻¹ on both by all 3 methods."}, "run_times": {"about": "Measured hours of all the calculations that this pair draws on, most of which other records share. A card is a GPU.", "programs": ["dft", "dft", "PET-MAD-S 1.6.0", "simple-dftd3 1.7"], "r²SCAN+rVV10": {"core_hours": 215.66}, "rev-vdW-DF2": {"core_hours": 8.26}, "optB88-vdW": {"core_hours": 7.47}, "HSE06-D3(BJ)": {"core_hours": 0.09, "card_hours": 0.02}, "ωB97M-V": {"core_hours": 0.2, "card_hours": 0.05}, "searches, and other runs": {"core_hours": 50.4, "card_hours": 0.03}}}